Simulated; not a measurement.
{"compound": "Ti(C7H13BN)Cl3", "formula": "C7H13BCl3NTi", "g_per_mol": 276.2, "ligands_with_charges_guessed_from_their_bond_lengths": {"C7H13BN": "bound by 1 B and 3 C and 1 N", "Cl": "bound by 1 Cl"}, "crystal": "The start is a measured structure (at 173 K, Chen et al., 2016, doi:10.1021/acs.organomet.5b00779; COD 4086360). As it's used here, it's in P2_1 and is made of molecules, with 2 C7H13BCl3NTi in a primitive cell.", "method": "Plane-wave PAW DFT in VASP 6.6.1, at 520 eV, without spin–orbit coupling. rev-vdW-DF2 relaxed the crystal, with its cell and in its starting symmetry unless a mode at Γ proved clearly unstable, and the free molecule. r²SCAN-D4, r²SCAN+rVV10 and, in all but the dearest crystals, PBE0-D4 are single points on those structures. The compound is taken to stay this crystal and to evaporate whole: melting, other crystal forms, the loss of a ligand and decomposition weren't calculated, so a value doesn't show that it can be sublimed. Each molecule is in a cube that keeps it over 9 Å from its images, with a dipole correction. The crystal's k-mesh is 3×2×2 for its energies, in a primitive cell of 6.6×7.6×12.4 Å. PBE0's exact exchange is cut off at 7 Å in both phases. No larger or smaller molecule was tried in the vapour. Every method shares rev-vdW-DF2's harmonic vibrations. The crystal has no thermal expansion or disorder, which overstates the entropy of sublimation and the pressure. The gas is ideal, with one conformer and any mirror image. Above its melting point the real pressure is the liquid's, which is lower. The vibrations come from finite differences, of 0.015 Å in the gas and 0.015 Å in the crystal, in a cell of 156 atoms at one k-point, with Phonopy and no dipole–dipole correction. Imaginary modes count as real, and none as under 8 cm⁻¹. By our own approximation, each group that can turn has a weak further spring, so that its entropy tends to a free rotor's and doesn't grow without limit.", "known_errors": ["In a check against measurements, rev-vdW-DF2 met our marks for enthalpies and temperatures, but missed our mark for changes between like compounds. They're mostly halides, carbonyls, cyclopentadienyls and β-diketonates, with no amide or alkoxide. Some vibrations, single points and gases' shapes were redone after its first scores.", "On 69 measured crystals the enthalpy's mean error was 13% in rev-vdW-DF2, 13% in r²SCAN-D4, 19% in r²SCAN+rVV10 and 11% in PBE0-D4, with biases of +8%, +3%, +17% and +3%. Part of that is the measurements', as two of one compound differ by 13% on average, in the 39 that have several. In rev-vdW-DF2 the change between 92 like pairs was off by 14 kJ/mol (81% of its mean size), with the right sign in 40 of the 53 changes of 10 kJ/mol or more.", "On 29, the kelvins at which a measured pressure is reached were off by 8%, 12%, 8% and 12%, in that order of methods, and the pressures by a mean 1.0, 1.6, 1.0 and 1.7 powers of ten. For the 16 metal-organics, hypothetical packings included, log10 of the calculated pressure over the measured one averaged +1.2, +1.9, +0.1 and +2.4, and 9 M(acac)3's entropies of sublimation were 12 to 20% too high, which r²SCAN+rVV10's high enthalpies offset.", "Hypothetical packings were off by 24% in 25 enthalpies and 15% in 6 temperatures, in rev-vdW-DF2. The worst temperature, ZrBr4's, was off by -44%.", "A second DFT program, our DFT code, repeated 44 early crystals' static energies on the same structures. It differed by a mean 1.5% in r²SCAN+rVV10, but was always lower in rev-vdW-DF2: by 4 to 7% for compounds with carbon, and by up to 18% for halides.", "In small crystals, 680 eV (six tested) or finer grids (five) moved the static energies by 0.6% at most. Another 3 Å on the least vacuum and the mesh's least repeat (eleven) moved them by up to 0.3%, or 2% in SbI3. A larger cell for the vibrations moved six crystals' entropies by up to 1.6%, and their lowest optical modes by up to 7%, but in 39 whose first cell had forces of over 0.04 eV/Å it moved the entropy by up to 6%, and in 17 of those a low mode by 10 to 58%. ", "For a random 30 early molecules of over 35 atoms, a longer search of the gas's shapes, from another seed, gained at most 0.6 kJ/mol (0.3% of the static energy). "], "spin": {"net_unpaired_electrons": "0", "about": "The lowest that was found in r²SCAN, for the molecule in its starting shape. It's held in both phases, with the crystal's molecules parallel.", "others_in_kJ_per_mol_above_it": {"2": 203}}, "sublimation": [{"change": "Ti(C7H13BN)Cl3, crystal → Ti(C7H13BN)Cl3, gas", "static_energy_kJ_per_mol": {"rev-vdW-DF2": 101.5, "r²SCAN-D4": 88.8, "r²SCAN+rVV10": 103.2, "PBE0-D4": 89.8, "range": "14.4 kJ/mol, 15% of their mean size"}, "enthalpy_at_298_K_kJ_per_mol": {"rev-vdW-DF2": 97.4, "r²SCAN-D4": 84.7, "r²SCAN+rVV10": 99.1, "PBE0-D4": 85.7, "range": "14.4 kJ/mol, 16% of their mean size"}, "entropy_at_298_K_and_1_bar_J_per_mol_K": 210, "zero_point_change_kJ_per_mol": -1.8}], "vapour_pressure_over_the_crystal": {"°C": [25, 50, 100, 150], "log10_Pa": {"r²SCAN-D4": [4.1, 5.5], "r²SCAN+rVV10": [-1.4, -0.1, 2.1, 3.7], "PBE0-D4": [0.9, 2.1, 5.3]}, "K_at_which_it_is_133_Pa_(1_Torr)": {"rev-vdW-DF2": 368, "r²SCAN-D4": 320, "r²SCAN+rVV10": 375, "PBE0-D4": 324, "range": "55 K, 16% of their mean size"}}, "parts_of_the_first_static_energy_kJ_per_mol": {"parting_the_rigid_molecules_in_rev-vdW-DF2": 104.5, "their_relaxing_in_the_gas_in_rev-vdW-DF2": -3.1, "the_D4_term_of_r²SCAN-D4": 50.3, "the_D4_term_of_PBE0-D4": 86.0}, "in_rev-vdW-DF2": {"mean_bonds_Å": {"measured": {"Ti–Cl": 2.227, "Ti–B": 2.472, "Ti–C": 2.328, "Ti–N": 2.267}, "relaxed_crystal": {"Ti–Cl": 2.246, "Ti–B": 2.51, "Ti–C": 2.349, "Ti–N": 2.297}, "gas": {"Ti–Cl": 2.236, "Ti–B": 2.529, "Ti–C": 2.359, "Ti–N": 2.304}}, "crystal": {"density_g_per_cm3": 1.534, "short_contacts_between_molecules_Å": {"Cl···H": 2.72, "Cl···B": 3.47, "Cl···C": 3.41}, "lowest_optical_modes_at_Γ_cm-1": "20 31 33 43 51 54 55 59 65 69 70 109", "space_group": "P2_1", "hall_symbol": "P 2yb", "cell_Å_and_degrees": [6.632, 12.377, 7.579, 90.0, 105.97, 90.0], "fractional_sites": "Ti 0.5252 0.1843 0.6733; Cl 0.4719 0.0605 0.8710; Cl 0.5035 0.3451 0.8071; Cl 0.2328 0.1801 0.4382; N 0.7188 0.2194 0.4708; C 0.9124 0.3954 0.6493; C 0.0097 0.1845 0.9757; C 0.8775 0.9698 0.7513; C 0.6363 0.2656 0.2874; C 0.8993 0.1804 0.7751; C 0.8318 0.0818 0.6779; C 0.7140 0.1072 0.4979; B 0.8514 0.2732 0.6363; H 0.0661 0.4056 0.6210; H 0.9293 0.4279 0.7881; H 0.7997 0.4475 0.5520; H 0.1755 0.1606 0.0004; H 0.9409 0.1292 0.0577; H 0.0079 0.2668 0.0303; H 0.0426 0.9507 0.7598; H 0.7777 0.9093 0.6620; H 0.8581 0.9621 0.8905; H 0.7598 0.2637 0.2155; H 0.5891 0.3499 0.2980; H 0.5006 0.2192 0.2078; H 0.6391 0.0529 0.3857"}, "gas": {"Ti(C7H13BN)Cl3": {"search": "The learned potential OrbMol-v2 relaxed 16 shaken starts, with any groups turned, and no other isomer tried. DFT relaxed the shape that it has in the crystal's start, and the potential's lowest. They ended within 0.3 kJ/mol. One ring was then turned halfway to its next atom and it was relaxed again, which gained under 0.3 kJ/mol, if anything.", "ligand_atoms_at_bonding_distance": "Ti has 1 B and 3 C and 3 Cl and 1 N", "dipole_D": 5.24, "symmetry_within_0.3_Å": {"symmetry_number": 1, "is_chiral": true}, "lowest_modes_cm-1": "21 98 103 108 111 117 125 131 142 147 151 161", "structure_Å": "Ti -0.399 -0.447 0.043; Cl -2.160 -0.784 -1.315; Cl 0.463 -2.471 0.354; Cl -1.321 0.143 1.993; N -0.049 1.683 -0.760; C 0.565 2.814 1.609; C 2.810 0.117 1.218; C 2.508 -0.838 -1.780; C -1.154 2.554 -1.157; C 1.762 0.618 0.269; C 1.626 0.145 -1.076; C 0.500 0.752 -1.658; B 0.763 1.757 0.472; H 0.962 2.453 2.570; H -0.487 3.094 1.773; H 1.113 3.743 1.365; H 2.538 0.339 2.261; H 3.777 0.614 1.021; H 2.975 -0.968 1.135; H 3.427 -0.328 -2.115; H 2.015 -1.265 -2.664; H 2.807 -1.662 -1.118; H -0.758 3.458 -1.644; H -1.723 2.849 -0.267; H -1.825 2.028 -1.849; H 0.101 0.634 -2.662"}}}, "run_times": ["r²SCAN single point on a molecule, to choose its spin, in VASP, 2 runs (26 atoms): 53 to 107 s each on 16 vCPUs (AMD EPYC).", "rev-vdW-DF2 relaxation of a crystal and its cell in VASP (52 atoms): 726 s on 16 vCPUs (AMD EPYC).", "rev-vdW-DF2 force constants of a crystal by finite differences in VASP, 3 runs (156 atoms): 3,813 to 4,603 s each on 16 vCPUs (AMD EPYC).", "phonons and free energies from the force constants, in Phonopy (52 atoms): 2 s on 4 vCPUs (AMD EPYC).", "single points on a crystal, up to r²SCAN+rVV10, in VASP (52 atoms): 176 s on 16 vCPUs (AMD EPYC).", "single points on a crystal, up to PBE0, in VASP (52 atoms): 1,591 s on 16 vCPUs (AMD EPYC).", "rev-vdW-DF2 single point on a molecule in its crystal's shape, in VASP (26 atoms): 65 s on 16 vCPUs (AMD EPYC).", "a search of a molecule's shapes, with the learned potential OrbMol-v2 (26 atoms): 47 s on 8 vCPUs (AMD EPYC).", "rev-vdW-DF2 relaxation of a molecule in VASP, 3 runs (26 atoms): 453 to 818 s each on 16 vCPUs (AMD EPYC).", "rev-vdW-DF2 force constants of a molecule by finite differences in VASP, 3 runs (26 atoms): 1,463 to 1,734 s each on 16 vCPUs (AMD EPYC, Intel Xeon).", "single points on a molecule, up to r²SCAN+rVV10, in VASP (26 atoms): 238 s on 16 vCPUs (AMD EPYC).", "single points on a molecule, up to PBE0, in VASP (26 atoms): 117 s on 16 vCPUs (AMD EPYC)."]}